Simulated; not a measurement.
{"formula": "Mn2Sb2O7", "space_group": "P3_121", "property": "refractive index and optical absorption", "method": {"name": "r²SCAN+U by independent particles, moved to HSE06's gap, without excitons, local fields, phonons or spin–orbit coupling", "program": "dft", "known_error": "We have no test on magnets, and in our tests on 54 other crystals with direct gaps over 1.2 eV, it missed the refractive index measured below the gap by 3% on average."}, "notes": ["In a magnet one shift for all transitions is crude, and those within an ion's own shell, which colour many such crystals, are missing. If p, d or f levels of Sb form a band edge, spin–orbit coupling mixes them, which can brighten a weak or forbidden transition, though not one that parity forbids, and can shrink the spread between polarisations.", "The onsets share the error of HSE06's gap. In our tests on eight chalcogenides of divalent manganese, HSE06 missed the measured gap by 0.3 eV on average, and was about 1 eV too narrow in the one oxide.", "The remaining notes are on the crystal's structure and ground state.", "In our tests on oxides of divalent Mn or Ni, the gap in r²SCAN with a U was mostly too narrow, by up to 1.8 eV.", "r²SCAN+U can choose the wrong magnetic order, or give one to a crystal that really has none."], "caution": "The crystal's structure or ground state is in some doubt; see the notes after the results.", "values": {"refractive_index_at_long_wavelengths": 1.94, "electronic_permittivity": 3.78, "refractive_index_at_589_nm": 1.99, "refractive_index_at_589_nm_by_polarisation": {"across c": 1.98, "along c": 1.99}, "birefringence_at_long_wavelengths": 0.011, "birefringence_at_589_nm": 0.009, "abbe_number": null, "onset_of_direct_absorption_at_1_per_μm_eV": 3.62, "onset_above_band_gap_eV": 1.77, "onset_of_direct_absorption_at_10_per_μm_eV": 4.99, "direct_absorption_at_589_nm_per_μm": 0, "efficiency_of_an_ideal_solar_cell_0.5_μm_thick_by_direct_absorption_percent": 2.4}, "structure": {"cell": {"a": 7.237, "c": 17.362}, "sites": [["Mn", "3a", 0.132, 0, "1/3"], ["Mn", "3b", 0.1816, 0, "5/6"], ["Mn", "6c", 0.1244, 0.4873, 0.3302], ["Sb", "3a", 0.6874, 0, "1/3"], ["Sb", "3b", 0.6664, 0, "5/6"], ["Sb", "6c", 0.1635, 0.5002, 0.8293], ["O", "6c", 0.031, 0.2286, 0.5298], ["O", "6c", 0.0373, 0.1848, 0.0545], ["O", "6c", 0.0558, 0.6126, 0.4645], ["O", "6c", 0.0589, 0.6896, 0.0535], ["O", "6c", 0.1529, 0.5605, 0.72], ["O", "6c", 0.1751, 0.435, 0.9374], ["O", "6c", 0.1974, 0.5544, 0.1905]], "relaxed_in": "r²SCAN+U (U = 1.7 eV on Mn)", "starting_structure": "a measured one from the Crystallography Open Database"}, "ground_state": {"method": "r²SCAN+U", "program": "dft", "energy_above_hull_meV_per_atom": 21, "magnetic_order": "ferrimagnetic", "kind_of_order_is_decided_in_this_method": false}, "notes_on_the_results": {"notes": ["Every transition is moved up by 0.87 eV, which makes the least direct gap 2.22 eV, as in HSE06. The band gap in HSE06 is 1.86 eV, and without a phonon or the flip of a spin nothing is absorbed between the two.", "The transition across r²SCAN+U's least direct gap, at Γ, is forbidden or nearly so: its Kane energy 2|p|²/m is under 0.01 eV. The first transition at that point whose mean Kane energy is 1 eV or more lies 1.81 eV higher.", "Direct absorption that is under 1 per μm, but can still matter in a thick piece, begins at the least direct gap of 2.22 eV.", "Some polarisation reaches 1 per μm at 3.55 eV, and at 3.72 eV all of them do, a spread of 0.17 eV. By axis, it is first reached at 3.55 eV across c and 3.72 eV along c.", "The mean index rises by 0.0371 from 656 to 486 nm, for an Abbe number of 26.6, which doesn't count, since the crystal absorbs at or near those wavelengths.", "Sunlight (AM1.5G) offers 18.1 mA/cm² above the band gap of 1.86 eV, of which a film 500 nm thick on a mirror, with no reflection at its front, absorbs 1.7 by direct transitions. With only the radiative loss of a perfect absorber with that gap, a film's efficiency would be 2.4%.", "The remaining notes are on the crystal's structure and ground state.", "The magnetic order is undecided, since the lowest states are too close to rank with confidence.", "The gap depends on the order: in r²SCAN+U and on the same k-points, another state, with a net moment of 5.0 μB per formula unit, has a gap that is 0.08 eV narrower."]}, "run_times": {"this_property": ["HSE06 single point with band energies (66 atoms, 9 k-points, bands at 1 k-point, spin-polarised): 92 s on 32 vCPUs (AMD EPYC).", "r²SCAN+U single point with independent-particle optics (66 atoms, 72 k-points, 543 bands, k·p interpolation between the k-points, spin-polarised): 6.2 min on 16 vCPUs (AMD EPYC).", "r²SCAN+U single point with independent-particle optics (66 atoms, 72 k-points, 1 k-point for the optics, 141 empty bands, spin-polarised): 6.5 min on 16 vCPUs (AMD EPYC).", "Together these used 4.2 vCPU-hours."]}}